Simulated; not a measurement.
{"formula": "XeF2", "space_group": "I4/mmm", "property": "orbital make-up of the electronic states", "method": {"name": "r²SCAN+rVV10, with Löwdin's projections of the states", "program": "our DFT code", "known_error": "In our tests on 61 crystals, our DFT code and VASP agreed within 0.05 eV on a centre and 1 point on a share nine times in ten, but another choice of orbitals often changes a share by 10 to 60% of itself, and typically moves a centre by 0.1 eV, or by 0.3 for an early metal's d and 0.7 for a metal's p."}, "notes": ["Our DFT code projects the states on free atoms' orbitals, made orthogonal by Löwdin's method, and our own script averages over energy, so counts and shares are approximate.", "A shell's centre is the mean energy of the middle 80% of its filled states, over all its element's atoms, and its marks are the means around their 10% and 90% points. Its count includes its share of the bonds, so a formally empty shell has one too.", "What a shell has below the lowest energy that is counted, as in the 2s bands of N, O and F, is left out, so its count can be short.", "Energies are from the valence-band top, and states are counted down to −12 eV. A shell may have gaps between its marks, so its centre is a mean and needn't be a level. Weight in a distant band can pull a mark far out, and the centre too.", "The shares of the highest filled and the lowest empty state are means over any states that are degenerate with them. Those within 0.3 eV can differ, since a flatter band nearby can outweigh that state.", "The rest of the states lies in shells that aren't named, such as most elements' outer s, or in no orbital, as between the atoms.", "These states are calculated without spin–orbit coupling, which would split Xe 5p.", "The remaining notes are on the crystal's structure and ground state.", "In a crystal of molecules, the gap in r²SCAN+rVV10 was typically 35 to 45% narrower than by G₀W₀ in our tests.", "With spin–orbit coupling a gap in r²SCAN+rVV10 is usually too narrow, so it needn't be nearer the real one than the gap without."], "structure": {"cell": {"a": 4.147, "c": 7.029}, "sites": [["Xe", "2a", 0, 0, 0], ["F", "4e", 0, 0, 0.2865]], "relaxed_in": "r²SCAN+rVV10", "starting_structure": "a measured one from the Crystallography Open Database"}, "values": {"filled_shells": {"Xe 5p": {"electrons_per_atom": 4.6, "centre_eV": -2.58, "lower_mark_eV": -5.6, "upper_mark_eV": -0.4}, "F 2p": {"electrons_per_atom": 5.5, "centre_eV": -2.68, "lower_mark_eV": -5.3, "upper_mark_eV": -0.9}}, "shares_within_0.3_eV_of_the_valence_band_top_percent": {"Xe 5p": 58, "F 2p": 42, "the rest": 1}, "shares_within_0.3_eV_of_the_conduction_band_bottom_percent": {"Xe 5p": 60, "F 2p": 33, "the rest": 6}, "shares_of_the_highest_filled_state_percent": {"Xe 5p": 60, "F 2p": 40}, "shares_of_the_lowest_empty_state_percent": {"Xe 5p": 61, "F 2p": 32, "the rest": 7}}, "ground_state": {"method": "r²SCAN+rVV10", "program": "our DFT code", "energy_above_hull_meV_per_atom": 0, "magnetic_order": "none"}, "notes_on_the_results": {"notes": ["The remaining notes are on the crystal's structure and ground state.", "Its volume ends 7% smaller than in the measured structure from which it began. The calculation leaves out thermal and zero-point expansion.", "An estimate puts this formula's other structure higher. It rests on a stored DFT result in our DFT code's r²SCAN, shifted by a fit to the scale of our DFT code's r²SCAN+rVV10. Only the shift depends on a structure that a learned potential relaxed."]}, "run_times": {"this_property": ["Our DFT code, r²SCAN+rVV10 single point with density of states (3 atoms, 7×7×7 k-mesh, 16×16×16 k-mesh for the density of states): 10 s on 4 vCPUs (AMD EPYC)."]}}